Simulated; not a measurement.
{"formula": "Na2LuMoO4(PO4)", "space_group": "Ibca", "property": "point defect", "of": {"defect": "Mo on Lu's site"}, "method": {"name": "HSE06 supercell at one k-point, with the atoms held where r²SCAN left them after a search in PBEsol, and corrected for its size, with a higher spin's energy counted from its closed shell's by a second code", "program": "VASP 6.6.1, with our DFT code for the band gap and the permittivities, our DFT code for the energy of a higher spin against its closed shell, and pydefect 0.10.1 for the correction", "known_error": "This sort of defect wasn't checked systematically, but donors' levels deeper than 0.1 eV were 0.3 eV from measured ones on average, and anion vacancies' 0.5 eV. None of those checks against measurement had a state whose energy was counted from its closed shell's by a second code, as one is here."}, "notes": ["Charges from +3 to −1 were calculated, in a supercell of 104 atoms whose images lie 11.3 Å apart. There, at one mean-value k-point, away from Γ, VASP relaxed 22 defect structures with PBEsol, and then, with r²SCAN, the best at each charge that the defect held. A relaxation stops, often at its first step in the second functional, once it is predicted to gain under 4 meV more in the first or 8 meV in the second, and that gain is counted. One that runs out of steps may have up to 50 meV left. The size correction (after Kumagai and Oba) uses a static permittivity of 6 to 26 by axis.", "VASP then ran HSE06 on five of the defect's structures and on the perfect cell, with the atoms held. Those are the states that were stable in r²SCAN or might become so, with any other spin that lay lowest in PBEsol but that neither of the two could hold, and the hybrid hasn't tested any other charge. The valence-band top is the perfect cell's highest level, moved by r²SCAN's step from its k-point to the true top, and the gap of 5.7 eV is HSE06's by our DFT code.", "Where Mo has a partly filled d or f shell, its levels are less sure, since its structures and spins come from semilocal functionals, and a hybrid too can misplace such a shell.", "The remaining notes are on the crystal's structure and ground state.", "In a wide-gap oxide of Ti, V, Nb, Ta, Mo or W, the gap in r²SCAN is typically 0 to 15% below the measured edge of absorption, by our tests."], "caution": "Some of these results are doubtful; see the notes after them.", "values": {"host_band_gap_eV": 5.71, "stable_charges": [3, 2, 1, 0, -1], "transition_levels": [{"charges": "+3/+2", "above_valence_band_eV": 1.24, "below_conduction_band_eV": 4.47}, {"charges": "+2/+1", "above_valence_band_eV": 2.18, "below_conduction_band_eV": 3.53}, {"charges": "+1/0", "above_valence_band_eV": 3.62, "below_conduction_band_eV": 2.09}, {"charges": "0/-1", "above_valence_band_eV": 5.06, "below_conduction_band_eV": 0.65}]}, "structure": {"cell": {"a": 6.772, "b": 11.962, "c": 17.936}, "sites": [["Na", "16f", 0.0077, 0.0588, 0.1536], ["Lu", "8d", 0.25, 0.3207, 0], ["Mo", "8e", 0, 0.25, 0.3239], ["P", "8d", 0.25, 0.0676, 0], ["O", "16f", 0.0387, 0.1296, 0.7701], ["O", "16f", 0.0728, 0.1482, 0.0069], ["O", "16f", 0.214, 0.2278, 0.3802], ["O", "16f", 0.2402, 0.009, 0.5684]], "relaxed_in": "r²SCAN", "starting_structure": "a calculated one from the Materials Project"}, "ground_state": {"method": "r²SCAN", "program": "our DFT code", "energy_above_hull_meV_per_atom": 19, "magnetic_order": "none"}, "notes_on_the_results": {"notes": ["As the Fermi level rises through the gap, the defect's charge goes from +3 to +2, then +1, then 0, then −1. (+3/+2) lies 1.24 eV above the valence-band top and 4.47 eV below the conduction-band bottom. (+2/+1) lies 2.18 eV above the valence-band top and 3.53 eV below the conduction-band bottom. (+1/0) lies 3.62 eV above the valence-band top and 2.09 eV below the conduction-band bottom. (0/−1) lies 5.06 eV above the valence-band top and 0.65 eV below the conduction-band bottom.", "At a charge of +3, it has 8 O at 1.90 to 2.29 Å, where Lu had 8 O at 2.22 to 2.39 Å. At a charge of +2, with one unpaired electron and 85% of the atoms' spin on one Mo, it has 8 O at 1.98 to 2.25 Å, where Lu had 8 O at 2.22 to 2.39 Å. At a charge of +1, with two unpaired electrons and 92% of the atoms' spin on one Mo, it has 6 O at 1.99 to 2.13 Å, where Lu had 8 O at 2.22 to 2.39 Å (of which 2 O are now 2.62 Å away), and lies 0.3 Å off the site. At a charge of 0, with three unpaired electrons and 92% of the atoms' spin on one Mo, it has 6 O at 2.06 to 2.26 Å, where Lu had 8 O at 2.22 to 2.39 Å (of which 2 O are now 2.70 to 3.01 Å away). At a charge of −1, with four unpaired electrons and 62% of the atoms' spin on one Mo, it has 6 O at 2.01 to 2.28 Å, where Lu had 8 O at 2.22 to 2.39 Å (of which 2 O are now 2.69 to 3.03 Å away).", "Where a closed shell's last filled and first empty orbitals lay close in energy and were at least partly localised, our DFT code relaxed it in r²SCAN both without spin and as a triplet. For the charge of −1, where they lay 0.40 eV apart, the triplet was then relaxed in VASP too, and there it lies 0.92 eV lower than the closed shell, and so takes its place. The same test on that triplet gave a quintet, which was then relaxed in VASP too, and there it lies 0.07 eV lower than the triplet, and so takes its place. So the spin at −1 is unsure in r²SCAN. Our DFT code then ran HSE06 on both spins, each held at its own structure in r²SCAN. The higher spin's energy is VASP's for the closed shell plus our DFT code's difference, and its atoms' spins are our DFT code's, by Hirshfeld's partition. In HSE06 the triplet at −1 is 1.28 eV lower than the closed shell. In HSE06 the quintet at −1 is 1.37 eV lower than the closed shell, and takes its place. No state with opposed spins and no net moment was sought.", "At a charge of +3, HSE06 leaves a force of 0.9 eV/Å, net of any in the perfect cell, on an atom, so that state might gain up to some tenths of an eV by relaxing.", "Each charge's spin was chosen at a k-point that splits degenerate levels, and in PBEsol unless another came close there or a triplet was run as above, so a higher one may be the true one. Only the nearest neighbours are listed, so longer bonds may be left out.", "In the study in r²SCAN, the last electron at a charge of −1 is bound hardly more deeply, if at all, than one that traps itself in the perfect crystal, which gains 1.40 eV with its self-interaction avoided. So it may belong or pass to the host, and that charge may not be stable. In such a compound of Mo, HSE06's gap may be too wide as well as too narrow, and the levels' depths err with it."]}, "run_times": {"this_property": ["Our DFT code, r²SCAN single point (52 atoms, 16 k-points): 37 s on 4 vCPUs (Intel Xeon).", "Our DFT code, HSE06 single point with band energies (52 atoms, 16 k-points, bands at 2 k-points): 4.6 min on 32 vCPUs (Intel Xeon).", "Our DFT code, r²SCAN single point with band energies (52 atoms, 45 k-points, bands at 4 k-points): 22 s on 16 vCPUs (Intel Xeon).", "Our DFT code, r²SCAN DFPT Γ-point phonons, permittivity and Born charges with their ground state (52 atoms, 16 k-points, further k-points of its own for the field's response): 9.2 min on 16 vCPUs (Intel Xeon).", "pydefect, finite-size charge corrections, 31 runs: 2 to 5 s each on 4 vCPUs, summing to 92 s.", "Our DFT code, r²SCAN relaxation of a supercell's atoms, to compare its spins, 4 runs (104 atoms, 1 k-point): from 3.0 min (3 steps) to 15 min (spin-polarised, 12 steps) on 4 vCPUs (Intel Xeon), summing to 31 min.", "Our DFT code, HSE06 single point of a supercell, to compare its spins, 3 runs (104 atoms, 1 k-point): from 8.0 min to 36 min (both of those: spin-polarised) on 4 vCPUs (Intel Xeon), summing to 61 min.", "Its runs, timed or not, include those on the perfect crystal, and the semilocal search for the defect's structures."]}}